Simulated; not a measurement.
{"formula": "BeO", "space_group": "P4_2/mnm", "property": "surface energy and band edges", "of": {"face": "(1 0 0)", "termination": "BeO, with BeO at 0.63 Å beneath it as cut"}, "method": {"name": "r²SCAN on a slab, with HSE06 for the band edges that are marked so", "program": "dft", "known_error": "In our tests on ten faces, ionisation energies were on average 0.4 eV off in HSE06 and 0.8 in r²SCAN, and up to 1.1 and 1.7 too low (MgO), and seven faces' affinities 0.3 and 0.4 eV off on average, and up to 0.9 and 1.2; the surface energy is untested."}, "notes": ["The band edges are the crystal's own, and leave out the face's states in the gap.", "The cut breaks 16.2 Be–O (1.67 Å) bonds per nm², for the two new faces together.", "The slab is bare and stoichiometric. A learned potential (PET-OMat) chose its cut and starting positions, from which r²SCAN relaxed it, with its middle held. A reconstruction may have been missed.", "The remaining notes are on the crystal's structure and ground state.", "A real form can lie above another if it is made at high pressure or temperature. DFT can also misrank two forms, as r²SCAN puts rutile above anatase, and hcp Co above bcc.", "The gap in r²SCAN is typically 20 to 30% too narrow, by our tests."], "caution": "Some of these results are doubtful; see the notes after them.", "structure": {"cell": {"a": 4.604, "c": 2.683}, "sites": [["Be", "4f", 0.1733, 0.1733, 0], ["O", "4g", 0.1889, 0.8111, 0]], "relaxed_in": "r²SCAN", "starting_structure": "a calculated one from the Materials Project", "slab": {"atoms": 40, "thickness_A": 23.0, "surface_cell": {"a": 2.68, "b": 4.6, "gamma": 90.0}}}, "values": {"surface_energy_J_per_m2": 1.03, "ionisation_energy_eV": 7.48, "electron_affinity_eV": -0.61, "ionisation_energy_hse06_eV": 8.26, "electron_affinity_hse06_eV": -0.88, "filled_surface_states_above_valence_top_eV": 0.25, "tensile_surface_stress_averaged_over_directions_N_per_m": -0.8, "outer_atoms_move_out_from_slab_middle_A": {"O": -0.09, "Be": -0.31}}, "measured": ["Measured on BeO (P63mc): electron affinity 1.5 eV."], "ground_state": {"method": "r²SCAN", "program": "dft", "energy_above_hull_meV_per_atom": 15, "magnetic_order": "none"}, "notes_on_the_results": {"notes": ["The slab's lowest empty level lies 1.3 eV below the crystal's conduction band. It isn't counted as a state of the face, since it is bound by under 0.7 eV, if at all, and so probably spreads into the vacuum.", "The gap is wider than any in our tests, so the band edges may be off by more than in those.", "The remaining notes are on the crystal's structure and ground state.", "The crystal lies 15 meV per atom above another structure of this formula, a measured one (COD 9008861) in space group P6_3mc."]}, "run_times": {"this_property": ["The learned potential PET-OMat, first guess at the structure, which DFT may not use (8 atoms): 12 s on 4 vCPUs (AMD EPYC).", "The learned potential PET-OMat, screening and relaxations of candidate slabs, 3 runs (at most 128 atoms): from 34 s (1 face) to 4.4 min (13 faces) on 16 vCPUs (AMD EPYC), summing to 5.7 min.", "r²SCAN relaxation in a fixed cell, 6 runs (cell with vacuum): from 7 s (24 atoms, 24 k-points, 4 steps) to 13 s (40 atoms, 24 k-points, 4 steps) on 16 vCPUs (AMD EPYC), summing to 60 s.", "r²SCAN single point, 10 runs: from 4 s (8 atoms, 256 k-points) to 17 s (32 atoms, 32 k-points, cell with vacuum) on 4 vCPUs (AMD EPYC), summing to 88 s.", "r²SCAN single point, 2 runs (cell with vacuum): 7 s (40 atoms, 40 k-points) and 9 s (48 atoms, 32 k-points) on 16 vCPUs (AMD EPYC).", "r²SCAN single point with band energies, 3 runs (cell with vacuum): from 13 s (48 atoms, 25 k-points, bands at 17 k-points) to 19 s (40 atoms, 40 k-points, bands at 43 k-points) on 16 vCPUs (AMD EPYC), summing to 47 s.", "r²SCAN single point with band energies, 2 runs (8 atoms, bands at 1 k-point): 4 s (108 k-points) and 4 s (128 k-points) on 4 vCPUs (AMD EPYC).", "HSE06 single point with band energies (8 atoms, 108 k-points, bands at 1 k-point): 7 s on 16 vCPUs (Intel Xeon).", "HSE06 single point, 3 runs (cell with vacuum): from 20 s (24 atoms, 15 k-points) to 1.7 min (32 atoms, 10 k-points) on 16 vCPUs (AMD EPYC), summing to 2.5 min.", "Together these used 2.9 vCPU-hours.", "These runs were for 3 cuts of its faces together."]}}